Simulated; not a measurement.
{"formula": "GaAlAs2", "space_group": "P-4m2", "property": "a dopant's or impurity's charge states, levels and formation energy", "of": {"defect": "Cu on Al's site"}, "series": ["Guests on Al's site in GaAlAs2 (P-4m2)", "Cu on Al's site in different crystals"], "results": {"r²SCAN": {"method": {"name": "r²SCAN supercell at one k-point, searched from several starting structures in PBEsol, corrected for its size, and set against HSE06's band edges, with the energies of the states that are stable or nearly so from a larger supercell of 96 atoms at four k-points", "program": "VASP 6.6.1 for the supercells and the alignment of the band edges, and our DFT code for the host's permittivities, gap in HSE06 and competing phases, with our own scripts for the search, the relaxations and the size correction", "known_error": "As it's run here, against 45 measured levels of 3d metals on a site (19 in Si or Ge), this method was 0.21 eV off on average, or 17% of the gap (101% at worst), and mostly too high, where guessing mid-gap is 24% off. Any that it didn't find in the gap (8) count as at its edge. That missed our pass mark, since it often mistook the change from one guest to another. As it's run here, 30 levels of 3d metals were 0.19 eV from measured ones on average, or 22% of their mean depth, and mostly too high. Any that it didn't find in the gap (1) count as at its edge. The tests of the method as it's run here weren't blind: the calculation, and our rules for which values count, were refined after results on those cases had been seen, though nothing was fitted to them. With earlier builds and no larger supercell, a blind test passed our mark on 28 levels of Ti to Cu, nearly all in tetrahedral semiconductors, whose depths were 0.18 eV from measured ones on average (21% of the mean depth), though both in gaps of over 3.5 eV were 0.8 eV too high. Localised holes have come out as much as 0.8 eV too deep, which for Zn in Ga₂O₃ was 108% of the measured depth. Formation energies were checked only for 8 interstitial 3d metals in Si, and were 0.43 eV (16%) from measured ones on average, and mostly too low.", "formation_energies": "They are VASP's, all raised by 0.02 eV, which is our DFT code's difference from it on single points at a charge of −2, each with its own elements. That is because VASP's PAW files here are lighter."}, "values": {"host_band_gap_in_HSE06_eV": 1.85, "stable_charges": [0, -1, -2], "further_charges_may_be_stable": true, "transition_levels": [{"charges": "0/-1", "above_valence_band_eV": null, "below_conduction_band_eV": null}, {"charges": "-1/-2", "rests_on": "the carrier's orbital in the distorted cell without it, which avoids self-interaction", "above_valence_band_eV": 1.03, "below_conduction_band_eV": 0.82}], "formation_energy_with_fermi_level_at_valence_band_top_eV": {"0": 1.64, "-1": 1.76, "-2": 2.79}, "formation_energy_with_fermi_level_in_mid_gap_eV": 0.84, "growth_for_these_energies": {"favours_the_defect": "most", "chemical_potentials_from_elements_at_0_K_eV": {"Cu": 0.0, "Al": -1.24}, "in_equilibrium_with": ["elemental Cu", "solid CuAs₁₀ (structure by analogy)", "solid AlAs from the Materials Project"]}, "unpaired_electrons": {"0": 2, "-1": 1, "-2": 0}}, "bader_charges": {"method": "Bader's partition of r²SCAN's density in our DFT code, on VASP's structures and spins, in units of e. They are usually much smaller than formal charges.", "by_the_cell's_charge": {"0": {"guest": 0.3, "atom_that_it_replaces": 2.11, "nearest_neighbours": [{"element": "As", "count": 4, "mean_charge": -1.0, "in_the_perfect_crystal": -1.45}]}, "−2": {"guest": 0.21, "atom_that_it_replaces": 2.11, "nearest_neighbours": [{"element": "As", "count": 4, "mean_charge": -1.11, "in_the_perfect_crystal": -1.45}]}}}, "second_code": {"method": "Our DFT code repeated the stable states in r²SCAN as single points on VASP's structures and spins, with its own PAW files and its own energies of the elements. It then searched each for a lower electronic state, with the spin free and the atoms held. The structures, the band edges, any change in a larger supercell and any hydrogen-like estimate are taken from the first calculation, so those aren't checked. For a localised carrier only the closed shell at its structure was repeated, since its energy is taken from that.", "levels_above_valence_band": {"(−1/−2)": {"VASP_eV": 1.03, "dft_eV": 1.02, "difference_as_percent_of_the_gap": -0.4}}, "formation_energy_from_the_elements_in_mid_gap": {"VASP_eV": 2.06, "dft_eV": 2.08, "difference_as_percent": 0.8}, "search_by_charge": {"0": "It found no state more than 0.05 eV lower.", "−2": "It found no state more than 0.05 eV lower."}}}, "HSE06": {"method": {"name": "HSE06 supercell at one k-point, with the atoms relaxed from where r²SCAN left them after a search in PBEsol, and corrected for its size, with r²SCAN's changes of energy in a larger supercell of 96 atoms at four k-points", "program": "Our DFT code, after the semilocal runs in VASP 6.6.1, with our own scripts for the search, the relaxations and the size correction", "known_error": "As it's run here, against 45 measured levels of 3d metals on a site (19 in Si or Ge), this method was 0.18 eV off on average, or 16% of the gap (101% at worst), where guessing mid-gap is 24% off. Any that it didn't find in the gap (7) count as at its edge. That missed our pass mark, since it often mistook the change from one guest to another. As it's run here, 30 levels of 3d metals were 0.18 eV from measured ones on average, or 21% of their mean depth. Any that it didn't find in the gap (5) count as at its edge. The tests of the method as it's run here weren't blind: the calculation, and our rules for which values count, were refined after results on those cases had been seen, though nothing was fitted to them. It usually binds a localised hole less deeply than the study in r²SCAN does."}, "values": {"host_band_gap_eV": 1.85, "stable_charges": null, "transition_levels": [{"charges": "+1/0", "above_valence_band_eV": null, "below_conduction_band_eV": null}, {"charges": "0/-1", "above_valence_band_eV": 0.13, "below_conduction_band_eV": 1.72}, {"charges": "-1/-2", "above_valence_band_eV": 1.0, "below_conduction_band_eV": 0.84}]}}, "DD-RSH-CAM": {"method": {"name": "DD-RSH-CAM supercell at one k-point, with the atoms relaxed from where r²SCAN left them after a search in PBEsol, and corrected for its size, with r²SCAN's changes of energy in a larger supercell of 96 atoms at four k-points", "program": "Our DFT code, after the semilocal runs in VASP 6.6.1, with our own scripts for the search, the relaxations and the size correction", "known_error": "As it's run here, against 42 measured levels of 3d metals on a site (19 in Si or Ge), this method was 0.23 eV off on average, or 19% of the gap (89% at worst), where guessing mid-gap is 24% off. Any that it didn't find in the gap (7) count as at its edge. That missed our pass mark, since it often mistook the change from one guest to another. It gave no value for 3 more. As it's run here, 27 levels of 3d metals were 0.44 eV from measured ones on average, or 51% of their mean depth. We count that as a miss. Any that it didn't find in the gap (7) count as at its edge. It gave no value for 3 more, which may be the harder ones. The tests of the method as it's run here weren't blind: the calculation, and our rules for which values count, were refined after results on those cases had been seen, though nothing was fitted to them. Localised holes have come out over 1 eV too deep, which for Li in MgO is over 150% of the measured depth."}, "values": {"host_band_gap_eV": 2.01, "stable_charges": [0, -1, -2], "further_charges_may_be_stable": true, "transition_levels": [{"charges": "0/-1", "above_valence_band_eV": 0.1, "below_conduction_band_eV": 1.91, "doubt": "Its hole may be widely spread, which in so small a cell makes it too deep"}, {"charges": "-1/-2", "above_valence_band_eV": 1.31, "below_conduction_band_eV": 0.7}]}}}, "formation_energy_from_the_elements_in_mid_gap": {"about": "The guest comes from its element at 0 K, and any atom that it replaces returns to its own, so no compound limits their chemical potentials. The Fermi level is in the middle of HSE06's gap, and each method has its own lowest charge there. The elements have r²SCAN's structures and magnetic orders in each method, but for weak moments and moves worth under 0.05 eV, and any change that r²SCAN found in a larger supercell is added in each. Unless it's noted otherwise, the r²SCAN and rev-vdW-DF2 values are VASP's, shifted by our DFT code's difference from it on single points in r²SCAN. The HSE06 value comes from the same code and supercells as its levels, with no dispersion forces. The rev-vdW-DF2 value comes from single points in VASP on r²SCAN's structures and spins, at each charge within 0.5 eV of the lowest in r²SCAN. HSE06's and rev-vdW-DF2's formation energies haven't been checked against measurements.", "r²SCAN": {"program": "VASP, shifted towards our DFT code", "charge": -1, "energy_eV": 2.08}, "HSE06": {"no_value": "It isn't settled in this method."}, "rev-vdW-DF2": {"no_value": "In r²SCAN the state in mid-gap has a localised carrier that this functional isn't expected to hold, so it wasn't run."}}, "explaining_quantities": {"about": "These are for the first supercell, and the charges that came out stable, except those whose energy is only an estimate. Each functional relaxes from the last one's structure, and stops once it's predicted to gain under 8 meV more (16 in r²SCAN, after its first step), so distances may be a few hundredths of an Å off its own minimum, or still the last one's. One k-point can split bonds that should be equal, by as much as 6% for a soft centre in a narrow gap, and so a splitting of that size doesn't show a real distortion. A guest's move off its site may be false too. Orbitals are Kohn–Sham ones at the supercell's one k-point, which misses the band edges, and count from that functional's own valence-band top with no correction for the cell's charge, so they aren't transition levels. The nearest atoms needn't all be bonded.", "host_band_edges_on_r²SCAN's_structure_with_the_mean_potentials_aligned": {"r²SCAN": {"valence_band_top_eV": 0.0, "conduction_band_bottom_eV": 1.45}, "HSE06": {"valence_band_top_eV": -0.2, "conduction_band_bottom_eV": 1.65}}, "host_static_permittivity_in_r²SCAN_principal_values": [11.8, 11.8, 11.8], "r²SCAN": {"moments_and_shares": "within VASP's atomic spheres", "nearest_atoms_of_the_replaced_atom_Å": {"As": [2.45, 2.45, 2.46, 2.45]}, "by_charge": {"0": {"nearest_atoms_Å": {"As": [2.36, 2.36, 2.4, 2.4]}, "guest_off_its_site_Å": 0.05, "largest_move_of_a_host_atom_Å": 0.1, "the_cell's_moment_μB": 2, "moment_on_the_guest_μB": 0.32, "highest_filled_orbital": {"eV": 0.08}, "lowest_empty_orbital": {"eV": 0.19, "percent_on_the_guest": 30}}, "-1": {"nearest_atoms_Å": {"As": [2.32, 2.34, 2.35, 2.53]}, "guest_off_its_site_Å": 0.15, "largest_move_of_a_host_atom_Å": 0.09, "percent_of_the_trapped_carrier_on_the_guest": 36}, "-2": {"nearest_atoms_Å": {"As": [2.37, 2.37, 2.37, 2.37]}, "guest_off_its_site_Å": 0.01, "largest_move_of_a_host_atom_Å": 0.09, "the_cell's_moment_μB": 0, "highest_filled_orbital": {"eV": 0.51, "percent_on_the_guest": 37}, "lowest_empty_orbital": {"eV": 2.24, "percent_on_the_guest": 1}}}}, "HSE06": {"moments_and_shares": "Hirshfeld's and Voronoi's, in our DFT code", "nearest_atoms_of_the_replaced_atom_Å": {"As": [2.45, 2.45, 2.46, 2.45]}, "by_charge": {"+1": {"is_settled": false, "nearest_atoms_Å": {"As": [2.35, 2.36, 2.42, 2.42]}, "guest_off_its_site_Å": 0.05, "largest_move_of_a_host_atom_Å": 0.12, "the_cell's_moment_μB": 1, "moment_on_the_guest_μB": 0.23, "highest_filled_orbital": {"eV": -0.21, "percent_on_the_guest": 9}, "lowest_empty_orbital": {"percent_on_the_guest": 7}}, "0": {"is_settled": false, "nearest_atoms_Å": {"As": [2.37, 2.38, 2.42, 2.42]}, "guest_off_its_site_Å": 0.05, "largest_move_of_a_host_atom_Å": 0.1, "the_cell's_moment_μB": 2, "moment_on_the_guest_μB": 0.35, "highest_filled_orbital": {"eV": 0.0, "percent_on_the_guest": 5}, "lowest_empty_orbital": {"eV": 0.52, "percent_on_the_guest": 20}}, "-1": {"is_settled": false, "nearest_atoms_Å": {"As": [2.38, 2.38, 2.4, 2.4]}, "guest_off_its_site_Å": 0.03, "largest_move_of_a_host_atom_Å": 0.09, "the_cell's_moment_μB": 1, "moment_on_the_guest_μB": 0.22, "highest_filled_orbital": {"eV": 0.1, "percent_on_the_guest": 7}, "lowest_empty_orbital": {"eV": 0.78, "percent_on_the_guest": 21}}, "-2": {"is_settled": false, "nearest_atoms_Å": {"As": [2.38, 2.38, 2.38, 2.38]}, "guest_off_its_site_Å": 0.01, "largest_move_of_a_host_atom_Å": 0.08, "the_cell's_moment_μB": 0, "highest_filled_orbital": {"eV": 0.35, "percent_on_the_guest": 16}, "lowest_empty_orbital": {"eV": 2.59, "percent_on_the_guest": 1}}}}, "DD-RSH-CAM": {"moments_and_shares": "Hirshfeld's and Voronoi's, in our DFT code", "nearest_atoms_of_the_replaced_atom_Å": {"As": [2.45, 2.45, 2.45, 2.45]}, "by_charge": {"+1": {"is_settled": false, "nearest_atoms_Å": {"As": [2.4, 2.4, 2.49, 2.5]}, "guest_off_its_site_Å": 0.06, "largest_move_of_a_host_atom_Å": 0.12, "the_cell's_moment_μB": 1, "moment_on_the_guest_μB": 0.82, "highest_filled_orbital": {"eV": -0.27, "percent_on_the_guest": 4}, "lowest_empty_orbital": {"eV": 0.41, "percent_on_the_guest": 3}}, "0": {"nearest_atoms_Å": {"As": [2.42, 2.43, 2.48, 2.48]}, "guest_off_its_site_Å": 0.05, "largest_move_of_a_host_atom_Å": 0.07, "the_cell's_moment_μB": 2, "moment_on_the_guest_μB": 0.86, "highest_filled_orbital": {"eV": -0.05, "percent_on_the_guest": 2}, "lowest_empty_orbital": {"percent_on_the_guest": 4}}, "-1": {"nearest_atoms_Å": {"As": [2.42, 2.44, 2.47, 2.47]}, "guest_off_its_site_Å": 0.01, "largest_move_of_a_host_atom_Å": 0.07, "the_cell's_moment_μB": 1, "moment_on_the_guest_μB": 0.83, "highest_filled_orbital": {"eV": -0.01, "percent_on_the_guest": 2}, "lowest_empty_orbital": {"eV": 2.33, "percent_on_the_guest": 50}}, "-2": {"nearest_atoms_Å": {"As": [2.39, 2.39, 2.39, 2.4]}, "guest_off_its_site_Å": 0.01, "largest_move_of_a_host_atom_Å": 0.08, "the_cell's_moment_μB": 0, "highest_filled_orbital": {"eV": 0.3, "percent_on_the_guest": 10}, "lowest_empty_orbital": {"eV": 2.67, "percent_on_the_guest": 1}}}}}, "structure": {"host": {"relaxed_in": "r²SCAN", "relaxed_by": "our DFT code", "cell": {"a": 4.014, "c": 5.669}, "sites": [["Ga", "1a", 0, 0, 0], ["Al", "1c", 0.5, 0.5, 0.5], ["As", "2g", 0, 0.5, 0.2507]], "starting_structure": "an ordered model of a disordered alloy, made by putting other elements into a structure from the Materials Project or the Crystallography Open Database and relaxing it with the learned potential PET-OMat"}, "defect_in_r²SCAN": {"supercell_vectors_Å": [[-4.014, -8.028, -5.669], [4.014, -8.028, 5.669], [-8.028, 4.014, 5.669]], "the_16_nearest_atoms_from_the_guest_by_charge_Å": {"0": [["As", -1.98, 0.01, -1.28], ["As", 2.0, 0.01, -1.27], ["As", 0.0, 1.95, 1.4], ["As", 0.02, -1.95, 1.39], ["Ga", 2.01, -1.97, -2.74], ["Ga", 2.0, 1.99, -2.74], ["Ga", -2.01, -1.97, -2.75], ["Ga", -2.01, 1.99, -2.75], ["Ga", -1.98, -1.99, 2.83], ["Ga", -1.98, 1.99, 2.84], ["Ga", 1.99, 2.0, 2.83], ["Al", 0.01, -4.0, 0.03], ["Ga", 1.99, -2.0, 2.84], ["Al", -0.01, 4.01, 0.05], ["Al", -4.03, 0.01, 0.03], ["Al", 4.05, -0.01, 0.03]], "-1": [["As", 0.0, -1.79, 1.48], ["As", -1.96, 0.13, -1.27], ["As", 1.97, 0.15, -1.27], ["As", 0.0, 2.06, 1.47], ["Al", 0.0, -3.83, 0.12], ["Ga", 2.02, -1.82, -2.72], ["Ga", -2.01, -1.83, -2.72], ["Ga", -2.02, 2.08, -2.73], ["Ga", 1.97, -1.9, 2.9], ["Al", -3.98, 0.12, 0.06], ["Ga", -1.97, -1.9, 2.91], ["Ga", 2.02, 2.09, -2.73], ["Al", 4.0, 0.14, 0.06], ["Al", 0.0, 4.14, 0.05], ["Ga", 2.02, 2.16, 2.94], ["Ga", -2.06, 2.14, 2.97]], "-2": [["As", -0.01, -1.94, 1.36], ["As", -1.94, 0.0, -1.35], ["As", 1.94, 0.0, -1.36], ["As", 0.0, 1.95, 1.36], ["Ga", -2.03, 1.94, -2.8], ["Ga", -1.95, 2.02, 2.8], ["Ga", 2.01, 1.95, -2.8], ["Ga", -2.03, -1.95, -2.8], ["Ga", 1.94, -2.03, 2.81], ["Ga", -1.95, -2.02, 2.81], ["Al", -0.01, -3.97, 0.05], ["Ga", 2.03, -1.95, -2.81], ["Al", 3.98, 0.01, -0.04], ["Al", -3.98, 0.01, -0.03], ["Al", -0.02, 3.98, 0.04], ["Ga", 1.94, 2.05, 2.81]]}}}, "notes": {"on all the methods": ["Charges from +2 to −4 were calculated, in a supercell of 48 atoms whose images lie 10.6 Å apart. There, at one mean-value k-point, away from Γ, VASP relaxed 61 defect structures with PBEsol, and then, with r²SCAN, the best at each charge that the defect held. A relaxation stops, often at its first step in the second functional, once it is predicted to gain under 4 meV more in the first or 8 meV in the second (16 after its first step), and that gain is counted. One that runs out of steps may have up to 50 meV left. The size correction (after Kumagai and Oba) uses a static permittivity of 11.8. Of the structures in PBEsol, 36 began from random distortions, at charges of +2, +1, 0, −1 and −2. Where PBEsol left other forms near the best there, the lowest few were relaxed in r²SCAN too. That stage found no clearly lower state that is counted.", "Only the nearest neighbours are listed, so longer bonds may be left out.", "Every value leaves out spin–orbit coupling, which in r²SCAN narrows the host's gap by 0.10 eV (7%).", "The host was relaxed with its symmetry kept. On a coarser k-mesh that both codes took, VASP's gap with the supercell's PAW files differs from our DFT code's in HSE06 by −0.003 eV (−0.2%), and in DD-RSH-CAM by −0.003 eV (−0.2%).", "DD-RSH-CAM's share of exact exchange comes from the electronic permittivity in r²SCAN, and wasn't made self-consistent. Fitted to the screening in the random-phase approximation on r²SCAN's bands, its inverse range is 1.20 Å⁻¹.", "The search can still miss a lower structure. In 91 settled defects of a random sample, twelve further random starting structures at each charge that they held lowered the least energy at some Fermi level by over 0.1 eV in 11, in r²SCAN's first supercell. The median of those falls was 0.4 eV (17% of the gap), and the largest 1.9 eV. Counting unstable charges too, 27 of 424 states fell by over 0.1 eV. This record's values include no such further random structures.", "To scale any error here, 0.1 eV is 5.4% of this crystal's gap in HSE06. The tests and other runs of ours that the methods' notes cite mostly used earlier builds of the programs."], "on r²SCAN": ["Aligned by the mean electrostatic potential, HSE06's valence-band top lies 0.20 eV below r²SCAN's, and its conduction-band bottom 0.19 eV above r²SCAN's, whose gap is 1.45 eV with the supercell's settings. Unless it is said below, a deep level stays put while those edges move, so its depth changes by that edge's shift.", "With r²SCAN, VASP also relaxed the states that are stable or nearly so in a larger supercell, of 96 atoms whose images lie 13.9 Å apart, and corrected them likewise. That changed their energies by +0.13 eV at +2, +0.12 eV at 0, +0.11 eV at −1, −0.12 eV at −1 with the hole trapped and −0.05 eV at −2. In that cell they and the perfect crystal were last relaxed with four k-points in place of one, which by itself changed their energies by up to 0.07 eV, except that a state with a trapped or a widely spread carrier kept one, and takes that change from a state without it. The results include those changes, while the structures and the relaxation that follows a capture are the first cell's. Any other charge takes the change of the nearest one that was repeated without a trapped carrier. Counting from the valence-band top, the first cell alone gave (0/−1) at 0.28 eV; (−1/−2) at 1.04 eV.", "The level (0/−1) isn't settled, since if the localised hole comes out too deep, it comes out too near the valence band. The crossing (0/−2) doesn't depend on that, and lies 0.58 eV above the valence-band top. At the level (−1/−2) the hole is localised on and around one Cu (one with 4 As neighbours), though it is at the point of spreading. Its energy is taken from the orbital that it empties, in the distorted cell with that orbital filled, since r²SCAN would spread it out, and moves with the valence-band top from r²SCAN to HSE06. At a charge of 0 the hole has a wide orbital made of the band's own states, so that hole's energy is counted from the valence-band top, and moves with it from r²SCAN to HSE06.", "At a charge of −2, it has 4 As at 2.37 Å, where Al had 4 As at 2.45 Å. At a charge of 0, with two unpaired electrons and 47% of the atoms' spin on one Cu and two As, it has 4 As at 2.36 to 2.40 Å, where Al had 4 As at 2.45 Å. At a charge of −1 the defect has the localised hole. 36% of its orbital is on one Cu, with 27% in all on two As nearby. The Cu's 4 bonds to As, of 2.37 Å, change by between −0.05 and +0.16 Å.", "These energies put the crystal 4 meV per atom above its competing phases of other formulas, which is within the functional's error, so it is taken as level with them, which narrows the chemical potentials' range or fixes them.", "The following capture's numbers are only for information, and aren't settled, since the carrier is loosely trapped, and in an earlier test in GaN such a one's emission came out 0.8 eV too low, or 23% of its gap. At a charge of −1 the defect can capture an electron from the conduction-band bottom, which frees 0.82 eV. The atoms then move, by 2.1 amu^½ Å in mass-weighted distance, and give 0.34 eV to phonons, so the emission peaks at 0.48 eV. Of that relaxation, 0.06 eV is the correction for the cell's size, mostly for the ions' polarisation beyond it. The motion and its forces are only those within the cell. By the forces that set off that motion, the phonons' mean energy is 28 meV, and so the Huang–Rhys factor is 12. That makes the band 0.23 eV wide at half its height in the cold, and 0.33 eV at 300 K. The two states' parabolas cross 0.17 eV up, which is the classical barrier to capture without light. Any error in HSE06's gap passes into these energies.", "Where Cu has a partly filled d or f shell, its levels are less sure, since r²SCAN misplaces such a shell.", "These further numbers aren't settled. A state at a charge of +1 isn't counted, since this method can't put a further, loosely held hole on the same footing as the trapped first one. If it is counted, then by r²SCAN's own states, at +2, +1, 0, −1 and −2, without the trapped one, (+1/0) lies 0.01 eV above the valence-band top. A carrier in a wide orbital is counted from its band edge there, and moves with it from r²SCAN to HSE06. The energy of so spread a hole depends on the cell. At its one k-point, the perfect crystal's highest filled level lies 0.13 eV below the valence-band top.", "These numbers aren't settled, and are only for information. With the Fermi level at the valence-band top, the formation energy came out at 1.85 eV at a charge of +2. Counted from the valence-band top, the runs put the level (0/−1) at 0.13 eV.", "With the Fermi level less than 0.45 eV below the conduction-band bottom its energy is below zero, so it would form until it had pushed the Fermi level back.", "In GaN, two holes that spread as far over their neighbours as this one still came out about 0.2 eV too deep, or 6% of its gap, in the larger supercell.", "The chemical potentials rest on energies at 0 K in r²SCAN, by our DFT code, of the elements, the host and any competing phases, each relaxed within its symmetry and searched for lower magnetic states in small cells. Those phases were picked from lists of known and predicted crystals by earlier calculations and learned potentials' estimates, so one may have been missed. Unmeasured cells that seem to be only the host with a little of the guest weren't counted.", "The potentials depend on a compound of which our lists have no measured structure. If it isn't really so stable, the defect would usually cost less."], "on HSE06": ["Our DFT code then relaxed the perfect cell and seven of the defect's structures in HSE06, on the same lattice. The perfect cell's atoms hardly moved. The valence-band top and the gap of 1.85 eV are HSE06's by our DFT code for the crystal's own cell, whose atoms were relaxed likewise, but on a k-mesh and with its symmetry kept. That hardly changed the gap.", "A carrier is widely spread in the hybrid. In so small a cell such a hole's exchange with itself and the size correction tend to make its level too deep, and it may really be shallow. The levels beside a charge of +1 aren't settled.", "At each structure's end our DFT code searched for a lower electronic state, with the net spin free. The atoms were held in that search, so it can miss a state that is lower only once they have moved. For the states that count it found none more than 0.03 eV lower.", "With r²SCAN, VASP also relaxed the states that are stable or nearly so in a larger supercell, of 96 atoms whose images lie 13.9 Å apart, and corrected them likewise. That changed their energies by +0.13 eV at +2, +0.12 eV at 0, −0.12 eV at −1 and −0.05 eV at −2. In that cell they and the perfect crystal were last relaxed with four k-points in place of one, which by itself changed their energies by up to 0.07 eV, except that a state with a trapped or a widely spread carrier kept one, and takes that change from a state without it. HSE06 wasn't run in that cell, and its energies at those charges are given the same changes. Any other charge takes the change of the nearest one that was repeated without a trapped carrier. Where its own hole is spread and not trapped, that state takes the change of the one without it.", "As the Fermi level rises through the gap, the defect's charge seems to go from +1 to 0, then −1, then −2. (+1/0) isn't settled, and came out 0.04 eV above the valence-band top and 1.80 eV below the conduction-band bottom. (0/−1) lies 0.13 eV above the valence-band top and 1.72 eV below the conduction-band bottom. (−1/−2) lies 1.00 eV above the valence-band top and 0.84 eV below the conduction-band bottom.", "Counting from the valence-band top, the study from r²SCAN's energies, in the same gap, has (0/−1) unsettled at 0.13 eV; (−1/−2) at 1.03 eV. That study's energy at a charge of −1 isn't plain r²SCAN's, whose self-interaction tends to spread a carrier. The trapped hole's energy is taken from its orbital, as calculated in the same structure without that carrier.", "At a charge of −2, it has 4 As at 2.38 Å, where Al had 4 As at 2.45 Å. At a charge of −1, with one unpaired electron and 55% of the atoms' spin on one Cu and two As, it has 4 As at 2.39 Å, where Al had 4 As at 2.45 Å. At a charge of 0, with two unpaired electrons and 51% of the atoms' spin on one Cu and three As, it has 4 As at 2.37 to 2.42 Å, where Al had 4 As at 2.45 Å. At a charge of +1, with one unpaired electron and 60% of the atoms' spin on one Cu and three As, it has 4 As at 2.35 to 2.42 Å, where Al had 4 As at 2.45 Å.", "The defect's own relaxation in HSE06 gained 0.01 eV at +2, 0.01 eV at +1, 0.01 eV at 0, 0.01 eV at −1 and 0.01 eV at −2. At a charge of +1 a carrier has a wide orbital, which in so small a cell gains up to 0.12 eV too much by exchange with itself, so it may be bound that much less. With self-interaction taken out, the study in r²SCAN traps a hole 1.03 eV from the valence-band top, at a charge of −1. Methods can differ by half an eV or more on such a carrier, even on one structure.", "At a charge of −1 the defect can capture an electron from the conduction-band bottom, which frees 0.84 eV. The atoms then move, by 1.5 amu^½ Å in mass-weighted distance, and give 0.13 eV to phonons, so the emission peaks at 0.72 eV. Of that relaxation, 0.04 eV is the correction for the cell's size, mostly for the ions' polarisation beyond it. The motion and its forces are only those within the cell. By the forces that set off that motion, the phonons' mean energy is 32 meV, and so the Huang–Rhys factor is 4.0. That makes the band 0.15 eV wide at half its height in the cold, and 0.20 eV at 300 K. The two states' parabolas cross 0.99 eV up, which is the classical barrier to capture without light. Any error in HSE06's gap passes into these energies. Stiff modes rule the phonons' mean energy, so the Huang–Rhys factor is a lower bound. This isn't the light of a transition within Cu's own d or f shells, which wasn't calculated. This hybrid's light, as it's calculated here, wasn't checked against measurement. This capture's relaxation rests on one k-point in the first supercell, and has no usable check on more. ", "Where Cu has a partly filled d or f shell, its levels are less sure, since its starting structures and spins come from semilocal functionals, and a hybrid too can misplace such a shell."], "on DD-RSH-CAM": ["Our DFT code then relaxed the perfect cell and seven of the defect's structures in DD-RSH-CAM, on the same lattice. The perfect cell's atoms moved by up to 0.01 Å, which gained 0.01 eV, and the defect's structures were given the same moves beforehand. The valence-band top and the gap of 2.01 eV are DD-RSH-CAM's by our DFT code for the crystal's own cell, whose atoms were relaxed likewise, but on a k-mesh and with its symmetry kept. That narrowed the gap by 0.01 eV. DD-RSH-CAM's share of exact exchange falls from 100% at short range to 10% at long range, which is the inverse of the crystal's electronic permittivity, and is half way between at 0.4 Å.", "A carrier is widely spread in the hybrid. In so small a cell such a hole's exchange with itself and the size correction tend to make its level too deep, and it may really be shallow. The levels beside a charge of +1 aren't settled.", "A charge of +1 isn't counted, since its last carriers are probably the band's own, which only so small a cell holds near the defect.", "At each structure's end our DFT code searched for a lower electronic state, with the net spin free. The atoms were held in that search, so it can miss a state that is lower only once they have moved. For the states that count it found none more than 0.03 eV lower.", "With r²SCAN, VASP also relaxed the states that are stable or nearly so in a larger supercell, of 96 atoms whose images lie 13.9 Å apart, and corrected them likewise. That changed their energies by +0.13 eV at +2, +0.12 eV at 0, −0.12 eV at −1 and −0.05 eV at −2. In that cell they and the perfect crystal were last relaxed with four k-points in place of one, which by itself changed their energies by up to 0.07 eV, except that a state with a trapped or a widely spread carrier kept one, and takes that change from a state without it. DD-RSH-CAM wasn't run in that cell, and its energies at those charges are given the same changes. Any other charge takes the change of the nearest one that was repeated without a trapped carrier. Where its own hole is spread and not trapped, that state takes the change of the one without it.", "As the Fermi level rises through the gap, the defect's charge seems to go from +1 to 0, then −1, then −2. (+1/0) isn't settled, and came out 0.06 eV above the valence-band top and 1.96 eV below the conduction-band bottom. (0/−1) lies 0.10 eV above the valence-band top and 1.91 eV below the conduction-band bottom. (−1/−2) lies 1.31 eV above the valence-band top and 0.70 eV below the conduction-band bottom.", "Counting from the valence-band top, the study from r²SCAN's energies, in HSE06's gap of 1.8 eV, has (0/−1) unsettled at 0.13 eV; (−1/−2) at 1.03 eV. That puts (−1/−2) 0.82 eV below HSE06's conduction-band bottom. That study's energy at a charge of −1 isn't plain r²SCAN's, whose self-interaction tends to spread a carrier. The trapped hole's energy is taken from its orbital, as calculated in the same structure without that carrier.", "At a charge of −2, it has 4 As at 2.39 Å, where Al had 4 As at 2.45 Å. At a charge of −1, with one unpaired electron and 83% of the atoms' spin on one Cu, it has 4 As at 2.42 to 2.47 Å, where Al had 4 As at 2.45 Å. At a charge of 0, with two unpaired electrons and 43% of the atoms' spin on one Cu, it has 4 As at 2.42 to 2.48 Å, where Al had 4 As at 2.45 Å. At a charge of +1, with one unpaired electron and 78% of the atoms' spin on one Cu, it has 4 As at 2.40 to 2.50 Å, where Al had 4 As at 2.45 Å.", "The defect's own relaxation in DD-RSH-CAM gained 0.03 eV at +2, 0.20 eV at +1, 0.11 eV at 0, 0.40 eV at −1 and 0.03 eV at −2. At a charge of +1 and 0 a carrier has a wide orbital, which in so small a cell gains up to 0.19 eV too much by exchange with itself, so it may be bound that much less. With self-interaction taken out, the study in r²SCAN traps a hole 1.03 eV from the valence-band top, at a charge of −1. Methods can differ by half an eV or more on such a carrier, even on one structure.", "At a charge of −1 the defect can capture an electron from the conduction-band bottom, which frees 0.70 eV. The atoms then move, by 1.7 amu^½ Å in mass-weighted distance, and give 0.14 eV to phonons, so the emission peaks at 0.56 eV. Of that relaxation, 0.04 eV is the correction for the cell's size, mostly for the ions' polarisation beyond it. The motion and its forces are only those within the cell. By the forces that set off that motion, the phonons' mean energy is 26 meV, and so the Huang–Rhys factor is 5.5. That makes the band 0.14 eV wide at half its height in the cold, and 0.21 eV at 300 K. The two states' parabolas cross 0.55 eV up, which is the classical barrier to capture without light. Any error in DD-RSH-CAM's gap passes into these energies. Stiff modes rule the phonons' mean energy, so the Huang–Rhys factor is a lower bound. This isn't the light of a transition within Cu's own d or f shells, which wasn't calculated. This hybrid's light, as it's calculated here, wasn't checked against measurement. This capture's relaxation rests on one k-point in the first supercell, and has no usable check on more. ", "Where Cu has a partly filled d or f shell, its levels are less sure, since its starting structures and spins come from semilocal functionals, and a hybrid too can misplace such a shell."]}, "run_times": ["HSE06 single point, with a search for lower states, in our DFT code, 2 runs (48 atoms): 81 to 235 s each on 8 vCPUs (AMD EPYC, Intel Xeon).", "HSE06 relaxation, with a search for lower states, in our DFT code, 8 runs (48 atoms): 103 to 1,793 s each on 8 vCPUs (AMD EPYC, Intel Xeon).", "HSE06 band edges of the host in our DFT code, 2 runs (4 atoms): 6 to 10 s each on 16 vCPUs (AMD EPYC, Intel Xeon).", "HSE06 relaxation of the host's own cell in our DFT code (4 atoms): 9 s on 8 vCPUs (AMD EPYC).", "DD-RSH-CAM single point, with a search for lower states, in our DFT code, 2 runs (48 atoms): 256 to 261 s each on 8 vCPUs (AMD EPYC, Intel Xeon).", "DD-RSH-CAM relaxation, with a search for lower states, in our DFT code, 8 runs (48 atoms): 252 to 4,398 s each on 8 vCPUs (AMD EPYC, Intel Xeon).", "DD-RSH-CAM band edges of the host in our DFT code, 2 runs (4 atoms): 14 to 33 s each on 16 vCPUs (AMD EPYC, Intel Xeon).", "DD-RSH-CAM relaxation of the host's own cell in our DFT code (4 atoms): 11 s on 8 vCPUs (AMD EPYC).", "HSE06 single point of a reference in our DFT code, 2 runs (1 atoms): 7 to 14 s each on 8 vCPUs (AMD EPYC).", "r²SCAN single point, with a search for lower states, in our DFT code, 4 runs (48 atoms): 46 to 105 s each on 8 vCPUs (AMD EPYC, Intel Xeon).", "r²SCAN single point of a reference in our DFT code, 2 runs (1 atoms): 3 to 4 s each on 8 vCPUs (AMD EPYC)."]}